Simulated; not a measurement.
{"formula": "Pd3Pt2Sb2", "space_group": "C2/m", "property": "plasma frequency and Fermi velocity", "method": {"name": "r²SCAN", "program": "The DFT code and BoltzTraP2 26.3.1", "known_error": "In our tests on 28 metals, its plasma frequencies missed the measured ones by 13% in the median and were mostly too high, most of all in the magnets Fe and FeSn, at 1.7 and 2.6 times the measured."}, "notes": ["BoltzTraP2 interpolated the bands from 1363 irreducible k-points. The sums over the Fermi surface are at 300 K, without spin–orbit coupling. The plasma frequency is Drude's, unscreened. All electrons are taken to have one mean free path λ, which isn't calculated. Correlations that make electrons heavier are left out."], "structure": {"cell": {"a": 8.718, "b": 3.897, "c": 8.276, "beta": 118.21}, "sites": [["Pd", "2a", 0, 0, 0], ["Pd", "4i", 0.2725, 0, 0.3893], ["Pt", "4i", 0.2294, 0, 0.8572], ["Sb", "4i", 0.4884, 0, 0.7448]], "relaxed_in": "r²SCAN", "starting_structure": "a calculated one from the Alexandria database"}, "values": {"plasma_frequency_eV": 4.83, "rms_fermi_velocity_1e5_m_per_s": 6.27, "resistivity_times_mean_free_path_1e-16_ohm_m2": 14.2, "lowest_plasma_frequency_eV": 3.84, "highest_plasma_frequency_eV": 5.92, "resistivity_times_mean_free_path_along_best_axis_1e-16_ohm_m2": 10.1, "resistivity_times_mean_free_path_along_worst_axis_1e-16_ohm_m2": 20.5}, "ground_state": {"method": "r²SCAN", "program": "dft", "energy_above_hull_meV_per_atom": 60, "magnetic_order": "none"}, "notes_on_the_results": {"notes": ["The plasma frequency is 5.92 eV at 14° from a, 4.49 along b and 3.84 at 14° from the normal to the ab plane, with a root mean square of 4.83. On their own k-mesh, these sums have 0.40 states per eV and atom at the Fermi level.", "The resistivity times λ is 10.1 × 10⁻¹⁶ Ω m² at 11° from a, 15.9 along b and 20.5 at 11° from the normal to the ab plane, with a harmonic mean of 14.2."]}, "run_times": {"this_property": ["r²SCAN single point with band energies, 5 runs (7 atoms, 400 k-points): from 10 s (bands at 320 k-points) to 15 s (bands at 1,363 k-points) on 16 vCPUs (AMD EPYC), summing to 59 s.", "BoltzTraP2, band interpolation and Boltzmann transport, 3 runs (7 atoms, 6 bands): from 6 s (202 irreducible k-points) to 12 s (1,363 irreducible k-points) on 4 vCPUs (AMD EPYC), summing to 26 s.", "Together these used 17 vCPU-minutes."]}}